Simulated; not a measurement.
{"material": "amorphous Si₆₁H₃₉ at 1.882 g/cm³", "family": "covalent amorphous films", "design": {"base": "Si", "second": "H", "second_percent": 39, "third": null, "third_percent": 0, "fourth": null, "fourth_percent": 0, "packing": 89}, "nominal_atomic_percent": {"H": 39.0, "Si": 61.0}, "method": "One cell of this glass, which learned potentials quenched from the melt and DFT then relaxed. One cell's values scatter about the glass's. Springs hindered gas molecules from forming while it was hot, and where there is Si they also hinder any O from bonding to C or H. The density is an input. So fast a quench leaves far more dangling bonds than a real film has, and the composition may really crystallise or unmix. VASP then calculated the cells in r²SCAN+rVV10 at one k-point, without spin. A cell counts as relaxed if no force is over 0.15 eV/Å. A learned potential proposes how the ions follow a strain or a field, and directions in which it slides are pinned. That can leave one cell's modulus a fifth too high. The moduli are Voigt's averages, an upper bound. Neighbours are counted within 0.4 Å of the sum of their covalent radii but not across four-membered rings, and their means are over the atoms other than hydrogen. The mean bond length averages each kind of bond's median, and leaves out bonds to hydrogen. The formation energy is from the elements' crystals and molecules, whose runs had their own cutoff and k-meshes, with no correction. The electrons' responses are plain r²SCAN's. The spectrum is of independent electrons on a finer mesh, with the empty bands raised by HSE06's shift. The index is at 633 nm, from ε∞ in a finite field, with that spectrum's dispersion. A defect's absorption can pull a cell's index below √ε∞.", "check_against_measurements": {"summary": "Against measurements on deposited films, at their measured densities, this method's mean error, and its root-mean-square error in a change, were: Young's modulus 15% high and 31% (9 cases, and 4 with no value); index 31% high and 76% (10 cases, and 7 with no value); dielectric constant κ 4% low and 23% (13 cases, and 1 with no value). Over amorphous materials of all sorts, they were 1% high and 2% for 50 bond lengths, and 1% high and 13% for 53 coordination numbers. The index did no better than predicting no change. No formation energy or thermal conductivity was compared.", "properties": {"Young's modulus": {"bar": "missed, with an error in a change of 31%, against a bar of 22% and 143% for predicting no change", "least_change_taken_as_resolved": "37%"}, "dielectric constant κ": {"bar": "missed, with an error in a change of 23%, against a bar of 15% and 40% for predicting no change", "least_change_taken_as_resolved": "27%"}, "mean bond length": {"bar": "missed, with an error in a change of 2.7% among films, against a bar of 2% and 22% for predicting no change", "least_change_taken_as_resolved": "4%"}, "mean coordination number": {"bar": "missed, with an error in a change of 13% (15% among films), against a bar of 10% and 69% for predicting no change", "least_change_taken_as_resolved": "17%"}}, "failed": {"refractive index": "an error in a change of 76%, against a bar of 3.5% and 18% for predicting no change"}}, "atoms_in_the_cell": {"H": 54, "Si": 84}, "density_g_per_cm3": 1.882, "youngs_modulus_gpa": 60.813, "mean_coordination": 3.976, "mean_bond_length_angstrom": 2.349, "formation_energy_ev_per_atom": 0.193, "pressure_gpa": 0.739, "bulk_modulus_gpa": 38.352, "shear_modulus_gpa": 24.606, "failures": [], "structure_from_the_learned_potential": {"cubic_cell_side_angstrom": 12.866, "positions_angstrom": {"H": [[5.678, 11.764, 3.437], [10.885, 9.701, 2.838], [3.525, 3.056, 4.955], [1.677, 3.961, 4.182], [4.025, 11.665, 8.875], [8.42, 11.176, 4.705], [5.823, 8.913, 0.229], [9.478, 10.263, 10.332], [4.278, 10.26, 1.78], [3.167, 10.584, 6.821], [2.299, 6.283, 3.963], [0.851, 2.133, 0.261], [6.933, 0.844, 3.796], [5.033, 9.888, 3.971], [4.373, 11.334, 11.203], [10.474, 7.011, 8.953], [10.475, 10.845, 0.017], [10.477, 8.628, 7.505], [11.852, 6.623, 5.536], [0.701, 1.299, 4.193], [3.563, 11.748, 0.449], [9.048, 10.623, 1.926], [3.512, 2.421, 2.85], [6.428, 9.947, 11.032], [6.251, 8.908, 6.335], [8.589, 6.363, 8.281], [11.573, 9.016, 9.625], [1.778, 7.62, 11.44], [7.899, 8.638, 8.332], [12.706, 6.046, 7.258], [9.487, 4.868, 10.674], [4.317, 8.919, 5.851], [1.258, 9.101, 6.456], [4.008, 7.707, 10.159], [10.811, 3.101, 10.467], [11.919, 3.838, 12.622], [7.043, 9.186, 2.3], [6.817, 5.015, 2.798], [0.871, 9.634, 10.32], [8.102, 9.579, 12.723], [3.013, 0.873, 8.33], [2.349, 9.301, 8.532], [1.117, 5.861, 5.533], [6.564, 12.22, 9.955], [7.176, 12.834, 1.017], [10.602, 8.783, 0.976], [8.412, 12.389, 11.744], [3.66, 8.886, 12.161], [12.289, 1.621, 11.546], [5.462, 3.689, 3.841], [1.564, 2.052, 2.493], [11.872, 10.837, 11.154], [9.821, 6.854, 6.369], [6.466, 10.493, 8.305]], "Si": [[10.272, 8.767, 3.821], [9.786, 1.653, 7.694], [3.227, 2.933, 11.445], [5.541, 0.338, 3.765], [9.299, 5.811, 11.818], [2.806, 11.723, 5.938], [12.154, 7.551, 4.427], [0.977, 11.499, 2.154], [10.885, 12.663, 4.775], [11.967, 11.049, 6.119], [1.998, 1.217, 12.369], [12.386, 6.509, 2.345], [4.508, 4.462, 12.711], [2.783, 12.775, 1.197], [11.183, 3.571, 7.839], [6.894, 9.013, 12.082], [9.807, 2.137, 0.337], [3.79, 12.272, 10.21], [11.369, 1.935, 2.09], [5.491, 6.504, 7.747], [10.667, 0.269, 9.352], [7.995, 4.36, 6.2], [0.542, 6.726, 8.375], [4.608, 7.257, 2.639], [12.645, 1.241, 5.373], [3.671, 1.862, 7.421], [0.139, 0.465, 8.939], [2.25, 5.315, 9.058], [5.825, 5.265, 10.972], [11.655, 7.542, 9.671], [7.213, 8.373, 5.347], [6.854, 7.908, 3.043], [8.843, 0.905, 5.685], [8.876, 3.708, 8.299], [7.504, 7.267, 8.737], [11.48, 6.732, 11.817], [0.322, 2.794, 8.802], [5.847, 2.349, 8.271], [7.41, 6.98, 11.075], [6.81, 0.467, 7.03], [11.914, 3.445, 5.66], [4.244, 6.325, 9.64], [1.5, 12.589, 10.668], [8.971, 6.906, 3.28], [3.298, 6.188, 0.946], [10.603, 3.42, 3.772], [9.065, 4.311, 0.761], [8.454, 2.895, 4.41], [5.786, 4.334, 6.868], [2.035, 8.232, 7.553], [5.766, 2.786, 0.872], [2.097, 3.596, 7.437], [7.372, 3.717, 2.32], [10.393, 5.279, 2.402], [6.757, 1.879, 11.776], [0.423, 9.432, 5.094], [10.864, 1.784, 11.157], [4.324, 1.399, 2.148], [4.662, 0.33, 5.92], [2.498, 8.108, 12.655], [0.759, 12.565, 6.836], [3.69, 6.249, 4.473], [9.921, 11.571, 1.185], [1.179, 5.144, 1.405], [8.608, 6.517, 5.579], [11.604, 12.495, 2.522], [9.419, 11.173, 9.151], [1.301, 3.92, 10.58], [0.019, 4.918, 12.23], [0.616, 2.857, 1.702], [0.466, 10.631, 11.348], [3.972, 9.49, 3.012], [7.192, 11.731, 8.699], [3.935, 7.586, 6.361], [11.918, 8.148, 0.74], [2.097, 10.553, 3.978], [4.538, 4.123, 4.918], [7.104, 3.465, 9.989], [8.912, 9.907, 5.308], [8.371, 0.268, 0.168], [0.841, 9.661, 0.573], [10.2, 10.059, 7.241], [4.844, 1.516, 10.431], [1.106, 4.39, 5.481]]}}, "structure_relaxed_by_dft": {"cubic_cell_side_angstrom": 12.866, "positions_angstrom": {"H": [[5.968, 11.73, 3.396], [11.056, 9.679, 2.931], [3.556, 3.115, 4.929], [1.68, 3.98, 4.152], [4.131, 11.758, 8.812], [8.55, 11.153, 4.652], [5.765, 8.89, 0.164], [9.463, 10.248, 10.332], [4.348, 10.344, 1.846], [3.139, 10.593, 6.892], [2.284, 6.418, 3.879], [0.853, 2.145, 0.302], [6.919, 0.979, 3.803], [5.087, 9.912, 4.053], [4.364, 11.295, 11.152], [10.406, 6.974, 8.994], [10.609, 10.835, 0.03], [10.512, 8.634, 7.55], [11.863, 6.567, 5.601], [0.703, 1.322, 4.171], [3.526, 11.626, 0.422], [9.217, 10.442, 1.935], [3.522, 2.273, 2.921], [6.379, 9.889, 10.928], [6.179, 8.899, 6.149], [8.544, 6.447, 8.176], [11.559, 8.989, 9.656], [1.704, 7.614, 11.476], [7.819, 8.723, 8.384], [12.65, 5.961, 7.27], [9.503, 4.851, 10.645], [4.241, 9.024, 5.896], [1.127, 9.213, 6.567], [3.966, 7.741, 10.161], [10.898, 3.075, 10.505], [11.917, 3.822, 12.683], [7.072, 9.203, 2.175], [6.89, 5.047, 2.829], [0.848, 9.604, 10.347], [8.057, 9.593, 12.649], [2.974, 0.851, 8.229], [2.269, 9.255, 8.552], [1.189, 5.9, 5.546], [6.598, 12.294, 9.994], [7.221, 12.86, 1.168], [10.558, 8.731, 1.032], [8.327, 12.256, 11.84], [3.601, 8.943, 12.146], [12.336, 1.52, 11.573], [5.425, 3.799, 3.731], [1.6, 2.062, 2.522], [11.879, 10.9, 11.156], [9.839, 6.938, 6.312], [6.42, 10.525, 8.369]], "Si": [[10.356, 8.725, 3.844], [9.75, 1.69, 7.729], [3.177, 2.976, 11.475], [5.615, 0.271, 3.722], [9.287, 5.769, 11.811], [2.81, 11.716, 5.973], [12.192, 7.457, 4.468], [0.994, 11.496, 2.2], [10.895, 12.701, 4.793], [11.955, 11.062, 6.136], [2.073, 1.188, 12.336], [12.404, 6.471, 2.348], [4.504, 4.47, 12.742], [2.802, 12.701, 1.157], [11.156, 3.595, 7.83], [6.848, 8.997, 12.021], [9.787, 2.064, 0.35], [3.832, 12.29, 10.176], [11.385, 1.92, 2.094], [5.45, 6.552, 7.725], [10.659, 0.281, 9.36], [8.033, 4.376, 6.221], [0.473, 6.696, 8.36], [4.65, 7.295, 2.628], [12.664, 1.284, 5.369], [3.663, 1.853, 7.346], [0.139, 0.46, 8.941], [2.228, 5.317, 9.041], [5.763, 5.244, 10.943], [11.606, 7.51, 9.693], [7.225, 8.363, 5.255], [6.913, 7.935, 2.945], [8.838, 0.91, 5.707], [8.846, 3.73, 8.375], [7.467, 7.315, 8.718], [11.461, 6.72, 11.855], [0.297, 2.799, 8.779], [5.76, 2.41, 8.21], [7.386, 6.935, 11.056], [6.775, 0.496, 7.017], [11.933, 3.487, 5.662], [4.204, 6.362, 9.632], [1.547, 12.562, 10.632], [9.015, 6.905, 3.236], [3.309, 6.219, 0.944], [10.605, 3.405, 3.778], [9.066, 4.258, 0.745], [8.462, 2.897, 4.426], [5.79, 4.397, 6.813], [1.944, 8.223, 7.524], [5.75, 2.764, 0.879], [2.078, 3.589, 7.414], [7.372, 3.719, 2.332], [10.408, 5.247, 2.378], [6.713, 1.805, 11.791], [0.416, 9.398, 5.101], [10.907, 1.75, 11.196], [4.34, 1.316, 2.132], [4.663, 0.301, 5.846], [2.465, 8.13, 12.661], [0.758, 12.582, 6.826], [3.655, 6.326, 4.452], [9.953, 11.505, 1.188], [1.206, 5.138, 1.407], [8.629, 6.521, 5.547], [11.609, 12.465, 2.537], [9.394, 11.188, 9.171], [1.266, 3.933, 10.577], [0.002, 4.901, 12.255], [0.635, 2.843, 1.717], [0.468, 10.637, 11.353], [4.051, 9.53, 3.054], [7.166, 11.77, 8.716], [3.891, 7.657, 6.347], [11.893, 8.142, 0.779], [2.133, 10.522, 4.021], [4.544, 4.204, 4.858], [6.972, 3.4, 9.99], [8.96, 9.879, 5.307], [8.395, 0.167, 0.254], [0.807, 9.674, 0.604], [10.197, 10.059, 7.274], [4.762, 1.566, 10.51], [1.129, 4.423, 5.459]]}}, "run_times": ["melt and quenches on learned NEPs in LAMMPS, and an anneal on PET-MAD-S 1.6, 6 runs (138 to 139 atoms): 3,410 to 5,213 s each on 4 vCPUs (AMD EPYC, Intel Xeon).", "r²SCAN+rVV10 relaxation in VASP, 6 runs (138 to 139 atoms): 374 to 914 s each on 16 vCPUs (AMD EPYC, Intel Xeon).", "r²SCAN response to a field in VASP, 3 runs (138 to 139 atoms): 561 to 1,516 s each on 16 vCPUs (AMD EPYC, Intel Xeon).", "r²SCAN+rVV10 force constants in VASP, 3 runs (138 to 139 atoms): 618 to 719 s each on 16 vCPUs (AMD EPYC).", "r²SCAN+rVV10 elastic constants in VASP, 6 runs (138 to 139 atoms): 786 to 1,465 s each on 16 vCPUs (AMD EPYC, Intel Xeon).", "HSE06 levels in VASP, 4 runs (138 to 139 atoms): 72 to 414 s each on 16 vCPUs (AMD EPYC, Intel Xeon).", "r²SCAN optical spectrum in VASP, 4 runs (138 to 139 atoms): 305 to 407 s each on 16 vCPUs (AMD EPYC, Intel Xeon).", "r²SCAN response to a field in VASP, with no result: 60 s on 16 vCPUs (AMD EPYC)."]}